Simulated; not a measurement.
{"property": "core-level binding energies and their shifts (XPS)", "surface": "α-cristobalite SiO₂(101) with 2.4 OSiMe₃ and 2.4 OH per nm²", "species": "BCl3 (boron trichloride), after a reaction on the surface. It is split into CH3BCl2 (with CH3 from the slab, with no bond to the surface) and Cl (bonded to the surface's Si). Within the adsorbate 1 B–Cl bond opened. Within the slab 1 Si–C bond opened.", "structure_from": "r²SCAN+rVV10 in our DFT code relaxed it, after a search with a learned potential. That search was for the whole adsorbate and met this product on the way, so other products may lie lower, and the barrier to it wasn't calculated. In that functional it lies at -0.99 eV from the clean slab and the free adsorbate.", "series": ["Core levels of the products of the adsorption of chlorinating gases on α-cristobalite SiO₂(101) with 2.4 OSiMe₃ and 2.4 OH per nm², changing the gas", "Core levels of the products of the adsorption of compounds of B on α-cristobalite SiO₂(101) with 2.4 OSiMe₃ and 2.4 OH per nm², changing the ligands", "Core levels of the products of the adsorption of the compounds MCl3 on α-cristobalite SiO₂(101) with 2.4 OSiMe₃ and 2.4 OH per nm², changing the central atom M", "Core levels of the products of the adsorption of BCl3 on the metals, nitrides and oxides that meet in selective deposition, changing the surface", "Core levels of the products of the adsorption of BCl3 on α-cristobalite SiO₂(101), changing how the surface is ended"], "slab": "The slab was cut from the bulk crystal, with two sheets of tetrahedra. Its lowest layers are held at the bulk's places, and their cut bonds are capped with H. Its top was annealed with the learned potential PET-MAD-S 1.6, and r²SCAN+rVV10 then chose among several forms. SiMe₃ took the place of H in half of the silanols. Here its cell has 64 O, 36 Si, 48 H, 12 C, B and 3 Cl in all, on 1.63 nm², which makes 0.61 of the added species per nm². The groups are crowded, and this is one of several ways to place them.", "definition": "A binding energy is the energy that takes one electron out of that atom's core shell, with the other electrons relaxed and the nuclei held, as in the main line of an X-ray photoelectron spectrum (XPS). It counts from the clean face's vacuum level, with the substrate's own lines held where they are on the clean face, as spectra are aligned in practice. A measured spectrum counts from the sample's Fermi level, and so lies several eV lower, so it's the distances between the lines here, the substrate's included, that compare with one. A shift is this line less the other, so that a positive one is a higher binding energy. Its initial-state part is the change in the depth of the shell's Kohn–Sham level without a hole, and its final-state part is the rest, which is negative where the hole is better screened. Satellites, multiplets and vibrations are left out.", "method": "Plane-wave PAW DFT in VASP 6.6.1, in r²SCAN, HSE06 and PBEsol, all on that one structure, with a cutoff of 450 eV, real-space projectors, Gaussian smearing of 0.05 eV, the Γ point, and the Coulomb kernel cut off across the vacuum. The PAW files are O, Si_GW, H, C, B and Cl_GW. Each energy is the difference of two self-consistent total energies, with and without the hole (ΔSCF). The hole is spherical and has no spin, and the rest of the core is frozen. The runs have no spin. The electron leaves the slab. Our own classical correction turns the thin slab, with a hole in every cell, into a thick solid with one hole. It treats the hole as a charge in a layered dielectric (after Komsa and Pasquarello, Phys. Rev. Lett. 110, 095505, 2013), whose permittivity is the slab's own answer to a field in r²SCAN. With a hole the bands' fillings are held, with few or no empty bands, so VASP's warnings of too few bands and of their order are expected. The energy is minimised until a step gains under 3 meV, or for at most 16 steps (twice, if those still gain over 30), in PBEsol from the ground state's orbitals, and then in each other functional from the last one's. That aims at the state which grows out of the ground state, though where the hole pulls an empty level down, electrons can drift into it. Charges are Bader's, from critic2, and count the hole's own. They're only a rough guide to a shift, since a hole makes its atom's basin swell, and the border between two atoms of one element moves easily. So a species' gain of Bader electrons overstates what the hole draws from the slab, most of all where its atom is bonded to the surface. A bond here is a distance within about 0.4 Å of the sum of two covalent radii.", "scale": "The calculation gives only differences, so each functional is made to match one measured line of each element, which no shift depends on: B 1s at 199.98 eV in BCl3 gas (as given by Beach, 1985); Cl 2p3/2 at 207.39 eV in HCl gas (as given by Beach, 1985); Si 2p3/2 at 107.1 eV in SiH4 gas (our estimate from the 107.3 eV that Ozaki et al., 2016 give for Si 2p, which we take for the doublet's centre); C 1s at 290.84 eV in CH4 gas (as given by Wang and Chong, 2025); O 1s at 539.9 eV in H2O gas (as given by Ozaki et al., 2016).", "known_errors": "Our lab check was on OH, water and small molecules on oxides, half of them on TiO₂. r²SCAN missed 14 measured shifts between two lines of one element in one sample by 0.30 eV on average, or 11% of their mean size (HSE06 by 0.31 eV and PBEsol by 0.29 eV), and by 1.1 at most, and had the right sign in 14 of the 14 of 0.2 eV or more. It missed 4 distances between lines of unlike elements by 0.34 eV on average, or 0.16% (HSE06 by 0.26 eV and PBEsol by 0.53 eV), and by 0.5 at most. That met our own marks. It had no case like this one, with such a species on this sort of substrate, so these values' errors may be larger. On the molecules by which we chose the PAW files, r²SCAN's shifts differed on average from those of all-electron PySCF, whose whole core relaxes, by 0.10 eV for B (3%; 5 molecules; 0.12 eV in the final-state part alone), 0.09 eV for Cl (3%; 7 molecules; 0.03 eV in the final-state part alone), 0.18 eV for Si (7%; 6 molecules; 0.11 eV in the final-state part alone), 0.05 eV for C (1%; 10 molecules; 0.03 eV in the final-state part alone) and 0.03 eV for O (2%; 8 molecules; 0.05 eV in the final-state part alone). In tests on a few insulators and semiconductors, a line moved by 0.03 eV on average and 0.16 at most with the holes twice as far apart, at the same coverage (21 holes, in PBEsol); by 0.03 eV on average and 0.10 at most with a thicker slab (9 holes, in PBEsol); by 0.01 eV on average and 0.08 at most with a finer k-mesh (15 holes, in PBEsol); by 0.03 eV on average and 0.13 at most with a cutoff of 600 eV and exact projectors (9 holes, in r²SCAN). Between our thin slabs of one compound, the distance of the substrate's own lines from each other varies by up to about 0.4 eV (0.7 in SrTiO₃). No shift of a surface species from a free molecule was checked against measurements, and such a one also has the error of the face's vacuum level. The lines are for this coverage, and include the field of the species in the other cells. In three PBEsol tests outside metals, a quarter of the coverage moved a line by 0.14 to 0.37 eV, or 14 to 27% of the species' change to the vacuum level. A line also depends on its structure: bonds 0.02 Å shorter moved one molecule's Hf 4f by 0.22 eV.", "substrate": {"about": "Its own lines are of a hole on one atom near the clean slab's middle, which is only 7 Å under its outermost atoms, moved by their initial-state shifts to the mean of that element's atoms there.", "binding_energy_eV": {"Si 2p3/2": {"r²SCAN": 107.84, "HSE06": 107.87, "PBEsol": 107.58}, "O 1s": {"r²SCAN": 537.27, "HSE06": 537.23, "PBEsol": 537.22}}, "electronic_permittivity_in_the_slab's_middle_in_r²SCAN": 2.2, "change_of_the_vacuum_level_from_the_clean_face's_in_r²SCAN_eV": 0.4}, "lines": [{"line": "B 1s", "atom": "B1", "which_is": "B in BCl2, bonded to 2 Cl, and to C of the surface", "atoms_like_it_with_itself": 1, "bond_lengths_ang": {"Cl": [1.76, 1.76], "surface C": [1.55]}, "height_over_the_clean_face's_outermost_heavy_atom_ang": 0.4, "doubt": "Its energy was slow to settle, probably as electrons drifted into a level that the hole pulls down. So every functional's value may include some or all of that transfer, and a measured line may be split, or lie higher. ", "binding_energy_eV": {"r²SCAN": 197.33, "HSE06": 197.33, "PBEsol": 197.36}, "shifts": [{"from": "free BCl3's B bonded to 3 Cl", "eV": {"r²SCAN": -2.65, "HSE06": -2.65, "PBEsol": -2.62}, "initial-state_part_in_r²SCAN_eV": -2.11, "final-state_part_in_r²SCAN_eV": -0.54}], "in_r²SCAN": {"bader_charge_without_and_with_the_hole_e": [2.02, 0.45], "species'_gain_of_bader_electrons_with_the_hole": 1.09, "correction_for_the_hole's_images_already_included_eV": 2.34}}, {"line": "Cl 2p3/2", "atom": "Cl2", "which_is": "Cl, bonded to Si of the surface", "atoms_like_it_with_itself": 1, "bond_lengths_ang": {"surface Si": [2.08]}, "height_over_the_clean_face's_outermost_heavy_atom_ang": -0.7, "binding_energy_eV": {"r²SCAN": 204.44, "HSE06": 204.41, "PBEsol": 204.39}, "shifts": [{"from": "free BCl3's Cl bonded to B", "eV": {"r²SCAN": -2.43, "HSE06": -2.48, "PBEsol": -2.48}, "initial-state_part_in_r²SCAN_eV": -1.41, "final-state_part_in_r²SCAN_eV": -1.02}], "in_r²SCAN": {"bader_charge_without_and_with_the_hole_e": [-0.77, 0.01], "species'_gain_of_bader_electrons_with_the_hole": 0.19, "correction_for_the_hole's_images_already_included_eV": 2.23}}, {"line": "Cl 2p3/2", "atom": "Cl3", "which_is": "Cl in BCl2, bonded to B", "atoms_like_it_with_itself": 2, "bond_lengths_ang": {"B": [1.76]}, "height_over_the_clean_face's_outermost_heavy_atom_ang": 1.4, "binding_energy_eV": {"r²SCAN": 205.07, "HSE06": 205.08, "PBEsol": 205.05}, "shifts": [{"from": "free BCl3's Cl bonded to B", "eV": {"r²SCAN": -1.8, "HSE06": -1.81, "PBEsol": -1.82}, "initial-state_part_in_r²SCAN_eV": -1.04, "final-state_part_in_r²SCAN_eV": -0.76}], "in_r²SCAN": {"bader_charge_without_and_with_the_hole_e": [-0.71, 0.05], "species'_gain_of_bader_electrons_with_the_hole": 0.2, "range_of_the_like_atoms'_initial-state_shifts_from_this_one_eV": [0.0, 0.07], "correction_for_the_hole's_images_already_included_eV": 2.39}}, {"line": "Si 2p3/2", "atom": "Si4", "which_is": "surface Si bonded to O and 2 C, and to Cl of the species", "atoms_like_it_with_itself": 1, "bond_lengths_ang": {"O": [1.65], "C": [1.84, 1.85], "species Cl": [2.08]}, "height_over_the_clean_face's_outermost_heavy_atom_ang": -1.4, "binding_energy_eV": {"r²SCAN": 106.68, "HSE06": 106.71, "PBEsol": 106.55}, "shifts": [{"from": "the substrate's own line", "eV": {"r²SCAN": -1.16, "HSE06": -1.16, "PBEsol": -1.03}, "initial-state_part_in_r²SCAN_eV": -0.82, "final-state_part_in_r²SCAN_eV": -0.34}], "in_r²SCAN": {"bader_charge_without_and_with_the_hole_e": [2.92, 2.26], "correction_for_the_hole's_images_already_included_eV": 2.2}}, {"line": "C 1s", "atom": "C5", "which_is": "surface C bonded to 3 H, and to B of the species", "atoms_like_it_with_itself": 1, "bond_lengths_ang": {"H": [1.09, 1.1, 1.1], "species B": [1.55]}, "height_over_the_clean_face's_outermost_heavy_atom_ang": -1.1, "binding_energy_eV": {"r²SCAN": 288.86, "HSE06": 288.87, "PBEsol": 288.83}, "in_r²SCAN": {"bader_charge_without_and_with_the_hole_e": [-0.75, -1.45], "correction_for_the_hole's_images_already_included_eV": 2.24}}], "agreement_of_the_functionals": {"shifts_whose_sign_they_agree_on": 4, "shifts_whose_sign_they_disagree_on": 0, "their_mean_span": "0.06 eV, or 3% of the shifts' mean size"}, "clean_face's_top_atoms'_binding_energies_in_r²SCAN_eV": ["C bonded to 3 H and Si, 0.0 Å deep: 289.00", "Si bonded to O and 3 C, 1.4 Å deep: 105.70", "Si bonded to 4 O, 4.9 Å deep: 107.86", "C bonded to 3 H and Si, 0.8 Å deep: 288.84", "C bonded to 3 H and Si, 1.9 Å deep: 288.60", "Si bonded to 4 O, 4.3 Å deep: 107.73"], "structure": {"about": "In Å, with z along the outward normal. The atoms with lines are numbered, and the rest of the species and the slab's nearest atoms follow.", "cell_ang": [[12.857, 0.0, 0.0], [-2.052, 12.692, 0.0], [0.0, 0.0, 23.0]], "atoms": ["B1 0.00 0.00 0.00", "Cl2 -1.07 -3.10 -1.08", "Cl3 1.28 -0.75 0.94", "Si4 -3.03 -2.95 -1.79", "C5 0.17 0.26 -1.51", "Cl -1.46 0.46 0.87", "H -0.66 0.79 -1.97", "H 1.09 0.82 -1.70", "H 0.29 -0.71 -2.01", "O -3.13 -3.79 -3.20", "C -4.14 -3.80 -0.58", "C -3.33 -1.16 -2.12", "H -3.81 -4.84 -0.46", "H -5.16 -3.81 -0.96", "H -2.56 -0.77 -2.79", "H -4.30 -1.02 -2.60", "H -3.30 -0.57 -1.20", "H -4.13 -3.32 0.40", "H 1.85 -0.33 -3.60", "H -1.93 -5.69 -2.06", "Si -2.93 -3.34 -4.74", "H 2.08 2.37 0.00", "H -1.80 -6.09 -0.35", "H 0.62 3.25 -0.47", "H -1.17 3.18 -1.49", "H -5.46 -1.39 -0.38", "H 3.45 -0.49 -1.50", "H 1.41 -5.24 -0.94", "H -2.19 3.58 -0.11", "O -1.50 2.05 -3.83"]}, "run_times": ["the ground state of a slab in VASP, in PBEsol and then r²SCAN and then HSE06, with its answer to a field (164 atoms): 1,233 s on 16 vCPUs (Intel Xeon).", "a core hole of a slab in VASP, in PBEsol and then r²SCAN and then HSE06, 5 runs (164 atoms): 904 to 1,482 s each on 16 vCPUs (AMD EPYC)."]}